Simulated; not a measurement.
{"material": "amorphous SiO₂/largely crystalline HfO₂ with an oxide layer of 75% Li and 25% Y", "family": "dipole layers between amorphous silica and largely crystalline hafnia", "design": {"dopant": "Y", "codopant": "Li", "share": 75}, "added_cations_1e14_per_cm2": {"Li": 5.44, "Y": 1.81}, "method": "Learned potentials made this structure. NEP89 quenched the two films, and PET-MAD relaxed them, and then, with every mass set to 25 u, melted the middle of the stack at 5000 K, held it at 3200 K for 4.5 ps, cooled it to 1400 K in 9 ps and then to 100 K, and relaxed it. r²SCAN at 500 eV (PAW, Γ point, dipole correction) then relaxed it for up to 12 steps, towards 0.12 eV/Å. Atoms tagged 0 stayed where the potentials put them, and those tagged 2 moved as one body. The undoped stacks' and crystalline oxides' values were calculated beforehand in the DFT code, with the same PAW files. A threshold shift is the vacuum step of a blank, which is the same stack with a layer of HfO₂, less this stack's.", "check_against_measurements": "This method missed its check: for six elements, differences between mean shifts were 0.32 V off, where 0.25 was allowed and predicting no change gives 0.44. That supports a large change's direction, and not its size. The other quantities are unchecked. No measured shift was compared for Li. Measured with Y alone, in other stacks: −0.14 V for 0.1 nm of its oxide, and −0.22 V for 0.7 nm (Zheng et al., IEEE Transactions on Electron Devices, 2022).", "limits": "There is no silicon channel, gate metal or fixed charge, and the layer was put at the interface by hand. The potentials have no explicit long-range electrostatics. PET-MAD's energies favour large dipoles more than r²SCAN's do, so it probably exaggerates differences between layers. The slab's free faces can set its gap. The melt's height is fixed by an assumed volume for each oxide, which the added thickness mostly repeats.", "note": "This is one small glass. Its step scatters from glass to glass by 0.6 to 1.2 V, depending on the layer, so only the mean of many is a prediction. A state's shares are as the DFT code divides it among the atoms, and another division would give other shares.", "zero_of_the_shifts": "The blank only adds HfO₂ to HfO₂, which should shift nothing, yet its vacuum step lies 0.26 ± 0.05 V from that of the stack with no layer, for an unknown cause. So the zero of these shifts is unsure by about that much, and those from the blank were mostly more negative than the measured ones.", "threshold_shift_of_all_cells_V": {"mean": -0.751, "standard_error": 0.082, "cells": 127, "mean_from_the_stack_with_no_layer": -0.49}, "r2SCAN": {"vacuum_step_hafnia_less_silica_eV": -1.608, "slab_gap_eV": 3.481, "highest_filled_state_shares": {"O": 0.92, "Si": 0.05, "Hf": 0.0, "Li": 0.02, "Y": 0.0}, "lowest_empty_state_shares": {"O": 0.39, "Si": 0.0, "Hf": 0.61, "Li": 0.0, "Y": 0.0}, "threshold_shift_V": 0.463, "largest_force_left_eV_per_angstrom": 0.087, "dopants": {"Li": {"effective_coordination_number": 2.88, "oxygen_bond_angstrom": 1.909, "share_of_its_oxygens_on_Si": 0.57, "share_of_its_oxygens_on_Hf": 0.5}, "Y": {"effective_coordination_number": 5.86, "oxygen_bond_angstrom": 2.271, "share_of_its_oxygens_on_Si": 0.17, "share_of_its_oxygens_on_Hf": 0.83}}, "Si_O_Si_bridges": 44, "oxygens_on_one_Si": 8, "O_O_bonds": 0}, "structure_from_the_learned_potentials": {"cell_angstrom": [10.5, 10.5, 28.0], "elements": "O O O O O O O O O Si O O Si Si O Si Si Si O O O O O O O Si O O O O O Si O O O O O O O O O O Si Si Si O Si O O O Si O O O Si Si O O Si Si Si O Si O Si Si O O Si O Si Si O Hf O O Hf Hf Hf O O Hf Hf O O O O Hf O O O O Hf Hf Hf Hf Hf O O O O Hf Hf O O O Hf O Hf O O O Hf Hf O O Hf O O Hf O Hf O O O Hf Hf O O O O O O Hf O O O O O O O O O O Li Y Li Li O O Li Y O Li O O O Li", "tags": "01101110110101000101001000100111001000011100110111111101000100000100111121112212122111121122111111222112222212221121222222121221111122122212111111111111111111", "positions_angstrom": [[2.528, 2.356, 7.835], [2.101, 7.494, 11.082], [9.637, 0.625, 10.452], [9.384, 2.866, 5.562], [7.402, 1.974, 13.207], [10.314, 7.262, 12.585], [7.66, 0.308, 15.766], [5.701, 1.542, 8.22], [5.623, 1.861, 10.963], [2.282, 8.412, 9.746], [9.777, 0.232, 5.832], [9.282, 8.509, 10.613], [1.121, 2.605, 8.609], [3.363, 8.724, 13.733], [4.651, 5.591, 5.292], [5.046, 5.304, 8.447], [5.757, 1.38, 6.608], [10.008, 9.71, 9.796], [10.267, 6.33, 7.648], [9.616, 3.069, 11.436], [6.161, 8.542, 7.95], [0.676, 4.146, 8.452], [7.544, 7.819, 12.509], [8.3, 8.687, 6.28], [2.06, 7.514, 8.433], [2.782, 2.344, 6.216], [2.308, 7.432, 13.749], [6.246, 7.569, 5.507], [6.214, 5.723, 7.415], [9.293, 9.723, 13.028], [1.146, 9.557, 9.801], [9.141, 8.404, 12.268], [2.756, 3.814, 5.528], [6.211, 10.37, 6.133], [7.659, 2.831, 9.714], [10.495, 1.789, 7.768], [9.468, 9.701, 8.286], [2.093, 6.323, 6.123], [4.251, 1.66, 5.994], [3.806, 8.981, 9.521], [1.22, 2.161, 10.146], [6.11, 8.399, 10.582], [6.706, 8.83, 6.453], [8.045, 3.649, 6.149], [1.384, 6.88, 12.397], [7.471, 4.639, 11.758], [3.29, 5.213, 6.111], [2.305, 1.616, 14.417], [0.609, 1.231, 12.562], [4.829, 6.613, 9.347], [6.103, 1.365, 12.46], [5.386, 3.987, 9.322], [4.959, 1.62, 13.616], [0.572, 10.214, 14.867], [1.117, 7.121, 7.162], [8.401, 3.889, 10.733], [1.428, 1.684, 5.568], [7.371, 4.934, 5.32], [9.78, 4.975, 8.414], [0.018, 1.759, 11.185], [6.162, 5.963, 5.81], [6.855, 2.518, 6.172], [9.676, 9.382, 6.716], [8.59, 4.231, 7.589], [10.389, 1.69, 6.136], [5.222, 8.193, 9.26], [3.717, 4.89, 7.641], [0.492, 8.458, 6.47], [6.169, 8.703, 12.177], [9.12, 5.141, 9.875], [6.073, 2.518, 9.529], [1.451, 0.463, 13.708], [3.612, 9.192, 22.708], [3.676, 4.343, 17.287], [5.132, 0.585, 16.877], [5.264, 5.802, 17.023], [1.863, 2.791, 22.277], [1.863, 8.04, 22.275], [1.972, 5.337, 14.755], [7.114, 6.751, 22.644], [1.865, 3.351, 17.208], [3.612, 5.376, 21.177], [5.363, 8.04, 22.276], [5.539, 3.201, 17.219], [9.052, 8.919, 17.416], [6.373, 10.263, 12.384], [7.094, 5.737, 19.014], [0.116, 0.127, 21.176], [7.073, 8.291, 18.913], [2.166, 5.938, 16.779], [0.11, 3.942, 22.701], [5.361, 9.507, 20.888], [1.796, 1.865, 18.594], [5.173, 1.689, 18.586], [5.395, 7.107, 18.573], [0.246, 10.092, 16.806], [7.04, 4.763, 16.948], [5.45, 8.555, 17.059], [0.114, 6.752, 22.644], [3.614, 1.502, 22.65], [1.863, 4.256, 20.886], [7.053, 9.742, 17.296], [3.553, 9.571, 17.279], [8.865, 9.511, 20.884], [1.865, 1.529, 20.696], [8.866, 6.782, 20.69], [8.863, 2.789, 22.27], [0.114, 9.194, 22.701], [9.125, 1.792, 18.595], [7.11, 3.94, 22.697], [5.359, 1.528, 20.69], [7.114, 1.501, 22.641], [8.712, 7.152, 18.575], [1.992, 6.96, 18.524], [5.363, 6.779, 20.692], [10.105, 1.532, 16.853], [5.361, 2.79, 22.271], [8.862, 4.259, 20.882], [8.868, 1.531, 20.688], [0.112, 5.376, 21.175], [1.865, 6.778, 20.692], [7.113, 0.124, 21.175], [0.156, 0.32, 19.029], [3.613, 3.943, 22.703], [4.77, 8.304, 12.962], [7.112, 5.376, 21.175], [3.613, 0.125, 21.181], [0.104, 6.114, 18.882], [0.419, 4.331, 15.188], [3.641, 8.155, 18.78], [3.57, 5.606, 19.0], [3.609, 2.903, 18.851], [1.866, 9.504, 20.884], [8.864, 8.042, 22.272], [7.143, 0.685, 18.812], [3.612, 6.751, 22.647], [0.113, 1.501, 22.647], [5.36, 4.257, 20.881], [2.109, 0.562, 17.055], [7.113, 9.192, 22.701], [8.664, 6.029, 16.938], [0.123, 3.021, 19.076], [7.209, 4.031, 15.176], [1.559, 8.587, 17.41], [7.515, 6.358, 11.164], [6.417, 2.023, 15.294], [7.779, 3.893, 13.399], [3.823, 0.643, 14.78], [3.597, 9.26, 15.226], [3.501, 4.21, 15.166], [3.506, 2.829, 13.772], [10.36, 4.423, 17.273], [1.63, 5.334, 12.731], [8.62, 0.469, 14.019], [2.511, 9.897, 12.978], [8.283, 3.393, 17.78], [3.682, 0.327, 19.047], [1.187, 2.438, 15.633]]}, "structure_after_r2SCAN": {"cell_angstrom": [10.5, 10.5, 28.0], "elements": "O O O O O O O O O Si O O Si Si O Si Si Si O O O O O O O Si O O O O O Si O O O O O O O O O O Si Si Si O Si O O O Si O O O Si Si O O Si Si Si O Si O Si Si O O Si O Si Si O Hf O O Hf Hf Hf O O Hf Hf O O O O Hf O O O O Hf Hf Hf Hf Hf O O O O Hf Hf O O O Hf O Hf O O O Hf Hf O O Hf O O Hf O Hf O O O Hf Hf O O O O O O Hf O O O O O O O O O O Li Y Li Li O O Li Y O Li O O O Li", "tags": "01101110110101000101001000100111001000011100110111111101000100000100111121112212122111121122111111222112222212221121222222121221111122122212111111111111111111", "positions_angstrom": [[2.528, 2.356, 7.835], [2.233, 7.705, 11.064], [9.685, 0.661, 10.45], [9.384, 2.866, 5.562], [7.72, 2.025, 13.034], [10.528, 7.235, 12.576], [8.238, 0.696, 15.649], [5.701, 1.542, 8.22], [5.734, 1.873, 10.952], [2.348, 8.508, 9.666], [9.777, 0.232, 5.832], [9.474, 8.546, 10.646], [1.121, 2.605, 8.609], [3.635, 8.972, 13.665], [4.651, 5.591, 5.292], [5.046, 5.304, 8.447], [5.757, 1.38, 6.608], [10.087, 9.758, 9.767], [10.267, 6.33, 7.648], [9.678, 3.142, 11.381], [6.161, 8.542, 7.95], [0.676, 4.146, 8.452], [7.727, 7.84, 12.458], [8.3, 8.687, 6.28], [2.06, 7.514, 8.433], [2.782, 2.344, 6.216], [2.524, 7.716, 13.729], [6.246, 7.569, 5.507], [6.214, 5.723, 7.415], [9.533, 9.647, 13.145], [1.226, 9.674, 9.674], [9.35, 8.389, 12.297], [2.756, 3.814, 5.528], [6.211, 10.37, 6.133], [7.706, 2.844, 9.662], [10.495, 1.789, 7.768], [9.468, 9.701, 8.286], [2.093, 6.323, 6.123], [4.251, 1.66, 5.994], [3.877, 9.034, 9.429], [1.277, 2.179, 10.142], [6.21, 8.408, 10.547], [6.706, 8.83, 6.453], [8.045, 3.649, 6.149], [1.63, 7.036, 12.393], [7.504, 4.647, 11.739], [3.29, 5.213, 6.111], [2.597, 1.966, 14.113], [0.66, 1.297, 12.545], [4.85, 6.617, 9.358], [6.356, 1.413, 12.408], [5.41, 3.987, 9.314], [5.304, 1.765, 13.614], [1.066, 10.422, 14.781], [1.117, 7.121, 7.162], [8.411, 3.91, 10.688], [1.428, 1.684, 5.568], [7.371, 4.934, 5.32], [9.78, 4.975, 8.414], [0.063, 1.812, 11.161], [6.162, 5.963, 5.81], [6.855, 2.518, 6.172], [9.676, 9.382, 6.716], [8.59, 4.231, 7.589], [10.389, 1.69, 6.136], [5.265, 8.192, 9.262], [3.717, 4.89, 7.641], [0.492, 8.458, 6.47], [6.372, 8.748, 12.124], [9.103, 5.189, 9.856], [6.114, 2.524, 9.502], [1.778, 0.715, 13.558], [4.306, 9.614, 22.568], [4.356, 4.687, 17.143], [5.751, 0.922, 16.773], [5.959, 6.128, 16.854], [2.558, 3.213, 22.137], [2.558, 8.462, 22.135], [2.585, 5.612, 14.66], [7.809, 7.173, 22.504], [2.536, 3.689, 17.059], [4.307, 5.798, 21.037], [6.058, 8.461, 22.136], [6.229, 3.543, 17.099], [9.699, 9.293, 17.311], [6.607, 10.308, 12.317], [7.776, 6.106, 18.869], [0.811, 0.548, 21.036], [7.724, 8.649, 18.758], [2.837, 6.278, 16.656], [0.805, 4.364, 22.561], [6.056, 9.928, 20.748], [2.484, 2.222, 18.438], [5.845, 2.052, 18.457], [6.073, 7.443, 18.404], [0.889, 10.419, 16.722], [7.734, 5.082, 16.735], [6.095, 8.9, 16.888], [0.808, 7.174, 22.504], [4.309, 1.924, 22.51], [2.558, 4.678, 20.746], [7.699, 10.096, 17.156], [4.21, 9.912, 17.161], [9.56, 9.932, 20.744], [2.56, 1.951, 20.556], [9.561, 7.203, 20.549], [9.558, 3.211, 22.13], [0.808, 9.616, 22.561], [9.794, 2.17, 18.45], [7.805, 4.362, 22.557], [6.054, 1.949, 20.55], [7.809, 1.922, 22.5], [9.369, 7.509, 18.427], [2.677, 7.317, 18.399], [6.058, 7.2, 20.552], [10.748, 1.857, 16.716], [6.056, 3.212, 22.131], [9.557, 4.681, 20.742], [9.563, 1.952, 20.548], [0.807, 5.797, 21.035], [2.56, 7.2, 20.552], [7.808, 0.546, 21.035], [0.853, 0.702, 18.896], [4.308, 4.365, 22.563], [4.979, 8.381, 12.916], [7.807, 5.798, 21.035], [4.308, 0.547, 21.041], [0.778, 6.491, 18.77], [1.02, 4.658, 15.121], [4.33, 8.512, 18.645], [4.275, 5.98, 18.857], [4.29, 3.279, 18.702], [2.56, 9.926, 20.744], [9.559, 8.464, 22.132], [7.82, 1.058, 18.677], [4.307, 7.173, 22.507], [0.808, 1.923, 22.507], [6.055, 4.679, 20.741], [2.784, 0.918, 16.868], [7.808, 9.614, 22.56], [9.33, 6.387, 16.788], [0.808, 3.379, 18.934], [7.853, 4.242, 15.012], [2.202, 8.948, 17.359], [7.628, 6.372, 11.136], [6.876, 2.302, 15.149], [8.335, 3.95, 13.249], [4.052, 0.999, 14.773], [4.006, 9.546, 15.119], [4.135, 4.472, 15.024], [3.943, 3.099, 13.539], [11.038, 4.807, 17.202], [2.124, 5.543, 12.672], [9.017, 0.637, 13.861], [2.848, 10.149, 12.845], [8.978, 3.78, 17.659], [4.328, 0.714, 18.916], [1.661, 2.778, 15.492]]}, "run_times": ["melt and quench of 2 cells with the learned potential PET-MAD, 64 runs (158 atoms): 1,985 to 5,179 s each on 4 vCPUs (AMD EPYC, Intel Xeon).", "r²SCAN relaxation, 127 runs (158 atoms): 90 to 595 s each on 16 vCPUs (AMD EPYC, Intel Xeon).", "HSE06 single point, 4 runs (158 atoms): 403 to 1,016 s each on 16 vCPUs (AMD EPYC, Intel Xeon)."]}